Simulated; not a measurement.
{"formula": "Li6US6", "space_group": "R-3m", "property": "refractive index and optical absorption", "method": {"name": "r²SCAN by independent particles, moved to HSE06's gap, without excitons, local fields, phonons or spin–orbit coupling", "program": "dft", "known_error": "In our tests on 54 crystals with direct gaps over 1.2 eV, it missed the refractive index measured below the gap by 3% on average, while Abbe numbers were about a quarter too high, and absorption near the edge was often only half the measured."}, "notes": ["The onsets share the error of HSE06's gap. In our three tests on gaps that end in an empty f level, HSE06 without spin–orbit coupling lay 0 to 1.1 eV above the measured optical gap.", "The remaining notes are on the crystal's structure and ground state.", "With spin–orbit coupling a gap in r²SCAN is usually too narrow, so it needn't be nearer the real one than the gap without."], "caution": "Some of these results are doubtful; see the notes after them.", "structure": {"cell": {"a": 10.267, "c": 9.29}, "sites": [["Li", "18f", 0.3431, 0, 0], ["U", "3a", 0, 0, 0], ["S", "18h", 0.12, 0.88, 0.153]], "relaxed_in": "r²SCAN", "starting_structure": "a calculated one, made by putting other elements into a structure from the Materials Project or the Crystallography Open Database and relaxing it with the learned potential PET-OMat"}, "values": {"refractive_index_at_long_wavelengths": 2.16, "electronic_permittivity": 4.66, "refractive_index_at_589_nm": 2.36, "refractive_index_at_589_nm_by_polarisation": {"across c": 2.37, "along c": 2.34}, "birefringence_at_long_wavelengths": 0.021, "birefringence_at_589_nm": 0.023, "abbe_number": null, "onset_of_direct_absorption_at_1_per_μm_eV": 2.47, "onset_above_band_gap_eV": 0.36, "onset_of_direct_absorption_at_10_per_μm_eV": 2.96, "direct_absorption_at_589_nm_per_μm": 0, "efficiency_of_an_ideal_solar_cell_0.5_μm_thick_by_direct_absorption_percent": 10.9}, "ground_state": {"method": "r²SCAN", "program": "dft", "energy_above_hull_meV_per_atom": 51, "magnetic_order": "none"}, "notes_on_the_results": {"notes": ["Every transition is moved up by 1.20 eV, which makes the least direct gap 2.15 eV, as in HSE06. The band gap in HSE06 is 2.11 eV, and without phonons nothing is absorbed between the two.", "The transition across r²SCAN's least direct gap, at Γ, is forbidden or nearly so: its Kane energy 2|p|²/m is under 0.01 eV. No transition at that point up to 3.0 eV higher has a mean Kane energy of 1 eV.", "Direct absorption that is under 1 per μm, but can still matter in a thick piece, begins at the least direct gap of 2.15 eV.", "The polarisations' onsets lie close together: their spread, from where one reaches 1 per μm to where all do, is 0.07 eV.", "Up to 9 eV, the mean ε₂, smoothed by 0.1 eV, has 5 peaks, of which the lowest in energy and the most prominent are 4.7 at 3.1 eV, 3.2 at 4.6 eV, 4.0 at 5.6 eV and 4.3 at 7.1 eV.", "The mean index rises by 0.2945 from 656 to 486 nm, for an Abbe number of 4.6, which doesn't count, since the crystal absorbs at or near those wavelengths.", "Sunlight (AM1.5G) offers 12.3 mA/cm² above the band gap of 2.11 eV, of which a film 500 nm thick on a mirror, with no reflection at its front, absorbs 6.6. With only the radiative loss of a perfect absorber with that gap, a film's efficiency would be 10.9%. That is as uncertain as the absorption near the edge.", "The shift exceeds the gap that it corrects, so the strength of the absorption near the edge is uncertain. With an empty 5f shell, the real absorption can begin far under HSE06's gap. UO₃'s begins about 1 eV under it (Wei et al., Chem. Sci. 16, 6744, 2025), and uranyl salts absorb from 2.5 eV (Skrodzki et al., Sci. Rep. 8, 11629, 2018), though our HSE06 gives UO₂F₂ a gap of 5.0 eV. If p, d or f levels of uranium form a band edge, spin–orbit coupling mixes them, which can brighten a weak or forbidden transition, though not one that parity forbids. r²SCAN misplaces the f levels of uranium, so the transitions from or to them are unreliable.", "Spin–orbit coupling, which is left out, narrows the least direct gap by 0.28 eV, and may move the onsets by as much. The absorption at 589 nm could then be much stronger.", "The remaining notes are on the crystal's structure and ground state.", "At its size, the gap in r²SCAN is typically 20 to 40% too narrow, by our tests, and can be under half the real one."]}, "run_times": {"this_property": ["HSE06 single point (13 atoms, 4×4×4 k-mesh): 39 s on 16 vCPUs (AMD EPYC).", "r²SCAN single point with independent-particle optics (13 atoms, 128 k-points, 100 bands, k·p interpolation between the k-points): 73 s on 4 vCPUs (AMD EPYC).", "r²SCAN single point with independent-particle optics (13 atoms, 128 k-points, 1 k-point for the optics, 31 empty bands): 22 s on 4 vCPUs (AMD EPYC).", "Together these used 17 vCPU-minutes."]}}